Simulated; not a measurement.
{"formula": "La5NiGe3", "space_group": "P6_3/mcm", "property": "relaxed structure and formation energy", "method": {"name": "r²SCAN", "program": "dft", "known_error": "On alloys and other crystals with few anions or none in our tests, it missed measured formation enthalpies by 0.05 eV per atom and volumes by 1.5% on average. Its competing phases and elements may have used any of our builds. Put on one zero, their energies agreed within 0.13 meV per atom in nine of ten, but about one magnetic run in fifty ended in another state."}, "notes": ["A learned potential took the relaxation's first steps, and DFT finished it. No distortion of lower symmetry was looked for, except any that an order of spins or orbitals brings, so the crystal may be unstable against one.", "The hull is built from a list of measured and predicted phases of these elements, in the same method. Most of those were relaxed by a learned potential and then loosely by DFT, which in a few left the potential's cell as it was.", "In our tests the cohesive energies of 22 transition metals missed by 0.4 eV per atom on average, and a compound carries its elements' errors in proportion.", "The states at the Fermi level are averaged over about 0.1 eV.", "A label such as La1 counts that element's sites, in the structure's order.", "The formation energy is relative to double hcp La, ferromagnetic fcc Ni and diamond Ge.", "Our list of phases has no other structure of this formula, so none was compared.", "The relaxed crystal is itself among the listed phases, one from the Materials Project."], "structure": {"cell": {"a": 9.022, "c": 7.199}, "sites": [["La", "4d", "1/3", "2/3", 0], ["La", "6g", 0.2463, 0, 0.25], ["Ni", "2b", 0, 0, 0], ["Ge", "6g", 0.597, 0, 0.25]], "relaxed_in": "r²SCAN", "before_relaxation": {"source": "a calculated one from the Alexandria database", "space_group": "P6_3/mcm", "cell": {"a": 9.06, "c": 7.145}, "sites": [["La", "4d", "1/3", "2/3", 0], ["La", "6g", 0.248, 0, 0.25], ["Ni", "2b", 0, 0, 0], ["Ge", "6g", 0.5984, 0, 0.25]]}}, "values": {"formation_energy_eV_per_atom": -0.712, "energy_above_hull_meV_per_atom": 105, "cohesive_energy_eV_per_atom": 4.71, "band_gap_eV": 0.0, "states_at_fermi_level_per_eV_per_atom": 0.77, "unenhanced_sommerfeld_coefficient_mJ_per_K2_per_mol_of_atoms": 1.8, "density_g_per_cm3": 6.35, "volume_Å3_per_atom": 28.2, "magnetic_order": "none", "dimensions_of_bonding": 3, "is_polar": false, "nearest_neighbours_Å": {"La–Ni": 2.86, "La–Ge": 3.16}, "neighbours": {"La1": "6 Ge at 3.28 Å and 8 La (2 at 3.60 and 6 at 3.91 Å)", "La2": "2 Ni at 2.86 Å (78° apart), 5 Ge (1 at 3.16, 2 at 3.17 and 2 at 3.87 Å) and 6 La (2 at 3.85 and 4 at 3.91 Å)", "Ni": "6 La at 2.86 Å [octahedron, angles 85 to 95°]", "Ge": "9 La (7 at 3.16 to 3.28 and 2 at 3.87 Å)"}, "shortest_distances_of_other_pairs_Å": {"Ni–Ni": 3.6}, "lowest_mixture_of_other_formulas": [{"formula": "La11Ni4Ge6", "space_group": "C2/m", "share_of_atoms": 0.491, "formation_energy_eV_per_atom": -0.745, "structure_is_from": "the Materials Project"}, {"formula": "La4Ge3", "space_group": "I-43d", "share_of_atoms": 0.45, "formation_energy_eV_per_atom": -0.974, "structure_is_by_analogy": true}, {"formula": "La7Ni3", "space_group": "P6_3mc", "share_of_atoms": 0.059, "formation_energy_eV_per_atom": -0.2, "structure_is_from": "the Materials Project"}], "energy_above_that_mixture_meV_per_atom": 105}, "notes_on_the_results": {"notes": ["No lower state came from starting with parallel or opposed spins. The first, coarse run had moments, which died in the relaxation."]}, "run_times": {"relaxation_and_ground_state": ["The learned potential PET-OMat, first guess at the structure, which DFT may not use (18 atoms): 10 s on 4 vCPUs (Intel Xeon).", "r²SCAN single point, 11 runs (18 atoms): from 23 s (96 k-points, light settings) to 77 s (80 k-points, spin-polarised, light settings) on 4 vCPUs (Intel Xeon), summing to 9.7 min.", "r²SCAN single point, 7 runs: from 14 s to 69 s (both of those: 18 atoms, 80 k-points, spin-polarised, light settings) on 16 vCPUs (Intel Xeon), summing to 5.2 min.", "r²SCAN relaxation, 2 runs (18 atoms, 96 k-points, spin-polarised, 5 steps): 44 to 52 s each on 16 vCPUs (Intel Xeon).", "r²SCAN single point with band energies (18 atoms, 150 k-points, bands at 68 k-points): 54 s on 16 vCPUs (Intel Xeon).", "Together these used 2.7 vCPU-hours."]}}